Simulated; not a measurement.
{"formula": "ZnInGa5", "space_group": "P4/mmm", "property": "electric field gradients and quadrupole couplings", "method": {"name": "r²SCAN", "program": "dft", "known_error": "In our tests on 74 crystals, 83 quadrupole couplings of various elements lay typically 10% from the measured ones, and within 25% four times in five, though small ones can be far off."}, "notes": ["The gradients are for atoms at rest. Vzz is the tensor's principal value of largest size. A coupling is the size of eQVzz/h, for the isotope's tabulated quadrupole moment Q (Stone, IAEA, INDC(NDS)-0833, 2021). A site's number counts its element's sites in the structure's order.", "Spin–orbit coupling is left out, which can move the gradients at and beside In. In our tests it moved some heavy elements' by next to nothing, and Bi's in Bi₂Se₃ by over half."], "caution": "Some of these results are doubtful; see the notes after them.", "structure": {"cell": {"a": 4.103, "c": 7.987}, "sites": [["Zn", "1a", 0, 0, 0], ["In", "1b", 0, 0, 0.5], ["Ga", "1d", 0.5, 0.5, 0.5], ["Ga", "4i", 0, 0.5, 0.2083]], "relaxed_in": "r²SCAN", "starting_structure": "a calculated one from the Alexandria database"}, "values": {"sites": {"Zn": {"Vzz_1e21_V_per_m2": -0.46, "asymmetry": 0.0, "isotope": "67Zn", "quadrupole_coupling_size_MHz": 1.37, "highest_NQR_line_MHz": 0.411}, "In": {"Vzz_1e21_V_per_m2": 3.39, "asymmetry": 0.0, "isotope": "115In", "quadrupole_coupling_size_MHz": 63.3, "highest_NQR_line_MHz": 10.5}, "Ga1": {"Vzz_1e21_V_per_m2": 2.36, "asymmetry": 0.0, "Vzz_axis": "along c", "isotope": "69Ga", "quadrupole_coupling_size_MHz": 9.78, "highest_NQR_line_MHz": 4.89}, "Ga2": {"Vzz_1e21_V_per_m2": -3.55, "asymmetry": 0.12, "Vzz_axis": "at right angles to c", "isotope": "69Ga", "quadrupole_coupling_size_MHz": 14.7, "highest_NQR_line_MHz": 7.35}}}, "ground_state": {"method": "r²SCAN", "program": "dft", "energy_above_hull_meV_per_atom": 134, "magnetic_order": "none"}, "notes_on_the_results": {"notes": ["By Löwdin's projections, Ga1's p orbital along the axis of Vzz holds 0.57 electrons, and the two across it 0.62 each on average; Ga2's p orbital along the axis of Vzz holds 0.73 electrons, and the two across it 0.63 each on average. These counts move charge from anions to cations, so they compare only between sites with like neighbours, and to about 0.03 electron. In our tests an imbalance of under 0.2 electron followed the gradient poorly.", "At Zn and In, a coarser mesh of k-points may change the gradient by up to a quarter, or by 0.04 × 10²¹ V/m² where it is small."]}, "run_times": {"this_property": ["r²SCAN single point with electric field gradients (7 atoms, 2,744 k-points): 15 s on 16 vCPUs (Intel Xeon).", "r²SCAN single point with electric field gradients (7 atoms, 1,352 k-points): 17 s on 4 vCPUs (AMD EPYC).", "r²SCAN single point (7 atoms, 648 k-points): 23 s on 4 vCPUs (Intel Xeon).", "Together these used 6.7 vCPU-minutes."]}}